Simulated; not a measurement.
{"formula": "C11H11CaNO7", "space_group": "P-1", "property": "orbital make-up of the electronic states", "method": {"name": "r²SCAN+rVV10, with Löwdin's projections of the states", "program": "our DFT code", "known_error": "In our tests on 61 crystals, our DFT code and VASP agreed within 0.05 eV on a centre and 1 point on a share nine times in ten, but another choice of orbitals often changes a share by 10 to 60% of itself, and typically moves a centre by 0.1 eV, or by 0.3 for an early metal's d and 0.7 for a metal's p."}, "notes": ["Our DFT code projects the states on free atoms' orbitals, made orthogonal by Löwdin's method, and our own script averages over energy, so counts and shares are approximate.", "A shell's centre is the mean energy of the middle 80% of its filled states, over all its element's atoms, and its marks are the means around their 10% and 90% points. Its count includes its share of the bonds, so a formally empty shell has one too.", "What a shell has below the lowest energy that is counted, as in the 2s bands of N, O and F, is left out, so its count can be short.", "Energies are from the valence-band top, and states are counted down to −12 eV. A shell may have gaps between its marks, so its centre is a mean and needn't be a level. Weight in a distant band can pull a mark far out, and the centre too.", "The shares of the highest filled and the lowest empty state are means over any states that are degenerate with them. Those within 0.3 eV can differ, since a flatter band nearby can outweigh that state.", "The rest of the states lies in shells that aren't named, such as most elements' outer s, or in no orbital, as between the atoms. Most metals' empty p shells aren't projected on, so their neighbours' counts and shares take in part of that weight.", "The empty d shell of Ca is projected on for the shares, and not for the counts.", "The d shell of Ca is wide enough to take in part of the neighbours' states, so its weight in the filled states can be too high.", "The remaining notes are on the crystal's structure and ground state.", "The gap in r²SCAN+rVV10 is typically 20 to 30% too narrow, by our tests."], "caution": "The crystal's structure or ground state is in some doubt; see the notes after the results.", "values": {"filled_shells": {"C 2p": {"electrons_per_atom": 2.5, "centre_eV": -5.68, "lower_mark_eV": -9.2, "upper_mark_eV": -1.7}, "O 2p": {"electrons_per_atom": 4.7, "centre_eV": -4.28, "lower_mark_eV": -8.3, "upper_mark_eV": -1.6}, "N 2p": {"electrons_per_atom": 2.8, "centre_eV": -5.06, "lower_mark_eV": -8.3, "upper_mark_eV": -1.3}, "H 1s": {"electrons_per_atom": 0.6, "centre_eV": -6.21, "lower_mark_eV": -9.8, "upper_mark_eV": -3.3}}, "shares_within_0.3_eV_of_the_valence_band_top_percent": {"C 2p": 61, "O 2p": 37, "the rest": 1}, "shares_within_0.3_eV_of_the_conduction_band_bottom_percent": {"C 2p": 73, "O 2p": 22, "Ca 3d": 1, "the rest": 3}, "shares_of_the_highest_filled_state_percent": {"C 2p": 61, "O 2p": 37, "the rest": 1}, "shares_of_the_lowest_empty_state_percent": {"C 2p": 72, "O 2p": 22, "Ca 3d": 1, "H 1s": 1, "the rest": 4}}, "structure": {"cell": {"a": 8.203, "b": 8.704, "c": 9.657, "alpha": 65.47, "beta": 78.49, "gamma": 74.1}, "sites": [["Ca", "2i", 0.1707, 0.1378, 0.4666], ["C", "2i", 0.0413, 0.7126, 0.8484], ["C", "2i", 0.1754, 0.7391, 0.4435], ["C", "2i", 0.2628, 0.6198, 0.0159], ["C", "2i", 0.2526, 0.4487, 0.8692], ["C", "2i", 0.3316, 0.0206, 0.9735], ["C", "2i", 0.344, 0.618, 0.469], ["C", "2i", 0.366, 0.0299, 0.1045], ["C", "2i", 0.371, 0.4558, 0.4581], ["C", "2i", 0.4394, 0.9629, 0.7322], ["C", "2i", 0.4737, 0.6599, 0.5112], ["C", "2i", 0.4684, 0.9875, 0.8683], ["O", "2i", 0.0388, 0.2984, 0.2427], ["O", "2i", 0.0575, 0.6909, 0.4137], ["O", "2i", 0.1466, 0.8822, 0.4573], ["O", "2i", 0.1676, 0.0463, 0.9507], ["O", "2i", 0.2467, 0.4112, 0.4182], ["O", "2i", 0.2855, 0.0049, 0.6992], ["O", "2i", 0.4366, 0.0994, 0.3411], ["N", "2i", 0.1788, 0.5988, 0.908], ["H", "2i", -0.0004, 0.1812, 0.1106], ["H", "2i", 0.1453, 0.5113, 0.4095], ["H", "2i", 0.172, 0.0432, 0.8484], ["H", "2i", 0.1878, 0.7286, 0.045], ["H", "2i", 0.1686, 0.4372, 0.8016], ["H", "2i", 0.2749, 0.5022, 0.1196], ["H", "2i", 0.2619, 0.0553, 0.1859], ["H", "2i", 0.2696, 0.3342, 0.9745], ["H", "2i", 0.3897, 0.644, -0.0346], ["H", "2i", 0.3772, 0.46, 0.804], ["H", "2i", 0.4527, 0.7821, 0.5238]], "relaxed_in": "r²SCAN+rVV10", "starting_structure": "a measured one from the Crystallography Open Database"}, "ground_state": {"method": "r²SCAN+rVV10", "program": "our DFT code", "energy_above_hull_meV_per_atom": 165, "magnetic_order": "none"}, "notes_on_the_results": {"notes": ["The remaining notes are on the crystal's structure and ground state.", "Its volume ends 8% smaller than in the measured structure from which it began."]}, "run_times": {"this_property": ["Our DFT code, r²SCAN+rVV10 single point with density of states, 2 runs (62 atoms, 48 k-points, 7×7×7 k-mesh for the density of states): 4.8 to 5.5 min each on 16 vCPUs (AMD EPYC).", "Of these, the runs added for the analysis of the shells (methods run: r²SCAN+rVV10) used 77 vCPU-minutes.", "Of these, the runs added for the analysis of the band edges (methods run: r²SCAN+rVV10) used 89 vCPU-minutes.", "A calculation may also rest on runs that weren't added for it."]}}